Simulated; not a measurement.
{"formula": "UIrGa5", "space_group": "P4/mmm", "property": "surface energy and work function", "of": {"face": "(0 0 1)", "termination": "half a plane of Ir, with 2 Ga at 1.34 Å beneath it as cut"}, "method": {"name": "r²SCAN on a slab", "program": "dft", "known_error": "In our r²SCAN tests on four faces of Fe and Ni, work functions were 0.25 to 1.0 eV too low, and Fe's mean surface energy matched measurement; other magnets' are untested."}, "notes": ["The slab was started in the crystal's magnetic order, and no other was tried at the face.", "Its f electrons can settle in other orbitals than the crystal's, which isn't checked directly. In our tests that moved a metal's surface energy by about 0.1 J/m², and made an oxide's far too high.", "The surface stress is rough: in our test on one face of a metal, it went from 0.8 to 1.9 N/m with the mesh and the thickness.", "The moments are sizes, for each element's outermost atoms, however deep those lie. Each is within a sphere whose radius is about 0.4 of its atom's shortest bond, so a change in that bond at the face changes the value by that alone.", "The cut leaves half of one plane on each side, and a face that ends in a whole plane can have very different values.", "The cut breaks 21.4 Ir–Ga (2.54 Å), 10.7 Ga–Ga (2.69 Å) and 5.4 U–Ir (3.38 Å) bonds per nm², for the two new faces together.", "The slab is bare and stoichiometric. A learned potential (PET-OMat) chose its cut and starting positions, from which r²SCAN relaxed it. A reconstruction may have been missed, and no other thickness was tried.", "The values leave out spin–orbit coupling.", "The remaining notes are on the crystal's structure and ground state.", "A partly filled 5f shell has several states in r²SCAN, and a calculation can end in one that is up to 0.1 eV per atom above the lowest, with another gap and another ranking of the magnetic orders. In our tests, r²SCAN's volumes for metals with moments on uranium ran from 4% too small to 7% too large.", "DFT can miss strong correlation in the 5f bands of uranium, so the real states at the Fermi level may be quite different.", "r²SCAN can give a metal moments that are too large, or that the real one lacks, and can choose the wrong order."], "caution": "Some of these results are doubtful; see the notes after them.", "values": {"surface_energy_J_per_m2": 1.54, "work_function_eV": 4.49, "tensile_surface_stress_averaged_over_directions_N_per_m": 0.5, "outer_atoms_move_out_from_slab_middle_A": {"Ir": -0.68}, "moment_within_spheres_of_topmost_atoms_μB": {"U": {"least": 1.89, "greatest": 2.21}}, "their_moment_within_spheres_in_the_crystal_μB": {"U": 2.21}}, "structure": {"cell": {"a": 4.323, "c": 6.767}, "sites": [["U", "1a", 0, 0, 0], ["Ir", "1b", 0, 0, 0.5], ["Ga", "1c", 0.5, 0.5, 0], ["Ga", "4i", 0, 0.5, 0.3015]], "relaxed_in": "r²SCAN", "starting_structure": "a measured one from the Crystallography Open Database", "slab": {"atoms": 28, "thickness_A": 13.5, "surface_cell": {"a": 6.11, "b": 6.11, "gamma": 90.0}}}, "ground_state": {"method": "r²SCAN", "program": "dft", "energy_above_hull_meV_per_atom": 0, "magnetic_order": "antiferromagnetic"}, "notes_on_the_results": {"notes": ["Those differ slightly, which adds to the error of any difference between the runs, and can by itself fail a check.", "Relaxing forms new U–Ir bonds of 2.59 Å in place of severed ones.", "Another cut of this face gives 1.28 J/m², as the mean of its two sides.", "The remaining notes are on the crystal's structure and ground state.", "The ground state's moments on uranium are the spins alone, without the orbital moments that spin–orbit coupling brings. The real moments on uranium, and their order, may be quite different, and in many such metals they vanish."]}, "run_times": {"this_property": ["The learned potential PET-OMat, first guess at the structure, which DFT may not use (14 atoms): 10 s on 4 vCPUs (AMD EPYC).", "The learned potential PET-OMat, screening and relaxations of candidate slabs, 3 runs (at most 96 atoms): from 40 s (1 face) to 3.3 min (12 faces) on 16 vCPUs (AMD EPYC), summing to 5.8 min.", "r²SCAN relaxation in a fixed cell, 3 runs (spin-polarised, cell with vacuum): from 50 s (28 atoms, 36 k-points, 5 steps) to 5.8 min (70 atoms, 12 k-points, 6 steps) on 16 vCPUs (AMD EPYC), summing to 9.9 min.", "r²SCAN single point, 2 runs (spin-polarised, cell with vacuum): 18 min (42 atoms, 49 k-points) and 68 min (70 atoms, 27 k-points) on 16 vCPUs (AMD EPYC).", "r²SCAN single point, 6 runs (spin-polarised): from 44 s (28 atoms, 81 k-points, cell with vacuum) to 7.6 min (14 atoms, 783 k-points) on 16 vCPUs (AMD EPYC), summing to 25 min.", "r²SCAN relaxation in a fixed cell (42 atoms, 25 k-points, spin-polarised, cell with vacuum, 4 steps): 22 min on 16 vCPUs (AMD EPYC).", "Together these used 40 vCPU-hours.", "These runs were for 4 cuts of its faces together."]}}